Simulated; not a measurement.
{"material": "NiAl(110) on Pb-ended PbTiO₃(100) (tetragonal perovskite structure)", "family": "metal films on ceramics with which they would react", "design": {"metal": "NiAl(110)", "substrate": "PbTiO3(100):Pb"}, "interface": "NiAl(110) on Pb-ended PbTiO₃(100) (tetragonal perovskite structure)", "metal_structure": "caesium chloride", "model": "A clean film on a clean face, at 0 K. It is strained to a common cell with at least six of its atoms to a layer, and never to a smaller one or a multiple of that, even where the two lattices match, so it usually meets the face at many different sites. The work of adhesion is the work to part them, or twice the metal's surface energy if that is less. The contact angle follows from it by the Young–Dupré equation.", "method": "r²SCAN+rVV10 with PAW at 450 eV, in the DFT code. The learned potential PET-MAD searched for the face's reconstruction and the film's placing, and DFT relaxed the lowest that it found, with the ceramic's lower half held and the film's outer layers rigid. There is no dipole correction. Each material's crystal and surface energy, and an insulator's band edges, were calculated once beforehand, and aren't among this design's timed runs.", "check_against_measurements": {"summary": "This method failed its check. On 45 pairs that would react, changes in the work of adhesion were 1.3 J/m² from those of liquid drops, mostly read at second hand, where 0.45 was allowed and predicting none gives 0.94. Under half of the large changes had the right sign. The drops' works were divided by 0.78, for temperature. A real drop lies on the products of its reaction, while this film lies on the unreacted crystal. The angle was not scored, and the height and any barrier are unchecked.", "properties": {}}, "warnings": ["This face's ending names its highest atoms, or an ionic crystal's highest cation, which needn't make up its whole outer plane.", "A barrier below about 1 eV may be no barrier at all, since r²SCAN's Fermi level stops near its own conduction edge, which lies up to 0.8 eV below HSE06's.", "There is no Hubbard U, and no spin unless the metal is a magnet, so electrons that pass to the oxide's cations are poorly described.", "There is no spin–orbit coupling, which weakens the bonds of metallic bismuth, and lowers the conduction edge of a compound of lead or bismuth.", "The film is perfectly ordered, and none of its elements is let gather at a face. Its contact angle is only formal."], "caution": "Some of these results are doubtful; see the notes after them.", "work_of_adhesion_J_per_m2": 0.77, "work_to_part_J_per_m2": 0.77, "work_to_part_before_sides_relax_J_per_m2": 1.59, "work_to_part_by_PET_MAD_J_per_m2": 0.37, "given_back_as_sides_relax_J_per_m2": {"film": 0.41, "ceramic": 0.41}, "contact_angle_degrees": 128, "metal_surface_energy_J_per_m2": 2.0, "ceramic_surface_energy_mean_of_both_faces_J_per_m2": 1.07, "first_layer_above_highest_ceramic_atom_angstrom": 2.39, "first_layer_to_nearest_ceramic_atom": {"Al–Ti": {"least_angstrom": 3.89, "mean_angstrom": 4.62, "film_atoms": 7, "film_atoms_near_the_least": 3, "near_means_within_angstrom": 0.35}, "Al–O": {"least_angstrom": 1.84, "mean_angstrom": 2.81, "film_atoms": 7, "film_atoms_near_the_least": 3, "near_means_within_angstrom": 0.35}, "Al–Pb": {"least_angstrom": 3.0, "mean_angstrom": 3.11, "film_atoms": 7, "film_atoms_near_the_least": 7, "near_means_within_angstrom": 0.35}, "Ni–Ti": {"least_angstrom": 4.83, "mean_angstrom": 5.03, "film_atoms": 7, "film_atoms_near_the_least": 7, "near_means_within_angstrom": 0.35}, "Ni–O": {"least_angstrom": 3.28, "mean_angstrom": 3.36, "film_atoms": 7, "film_atoms_near_the_least": 7, "near_means_within_angstrom": 0.35}, "Ni–Pb": {"least_angstrom": 2.87, "mean_angstrom": 3.26, "film_atoms": 7, "film_atoms_near_the_least": 2, "near_means_within_angstrom": 0.35}}, "in_the_top_angstrom_of_a_cell_of_the_bare_face": "1 Pb and 1 O", "area_angstrom2": 81.7, "film_principal_strains": [0.0359, -0.0246], "angle_as_laid_between_film_shortest_in_plane_bond_and_face_shortest_repeat_degrees": 13.6, "k_mesh": [3, 3, 1], "electron_barrier_with_HSE06_edges_eV": 0.92, "ceramic_HSE06_gap_on_its_mesh_eV": 2.93, "barrier_range_over_the_middle_atoms_eV": 0.29, "barrier_definition": "The bulk's HSE06 conduction edge, lined up on the electrostatic potential at the slab's middle atoms, less the slab's r²SCAN+rVV10 Fermi level. The range is the span of those atoms' line-ups. That span is between single sites of a thin, relaxed slab, and isn't the mean's error. In 173 test designs the innermost atoms alone moved the mean by at most about 0.25 eV.", "bulk_HSE06_and_r2SCAN_edges_seconds_on_16_CPUs": 9, "crystals": ["PbTiO₃ is indexed in P4mm, with a = 3.874 Å, c = 4.215 Å, as DFT relaxed it. It started from the Crystallography Open Database's entry 2107521, which PET-MAD relaxed first.", "NiAl is indexed in Pm-3m, with a = 2.857 Å, as DFT relaxed it. It started from the Crystallography Open Database's entry 9008802, which PET-MAD relaxed first."], "structure_relaxed_by_PET_MAD": {"cell_angstrom": [[-7.749, 4.215, 0.0], [-3.874, -8.43, 0.0], [0.0, 0.0, 29.555]], "elements": ["Ti", "Ti", "Ti", "Ti", "Ti", "O", "O", "O", "O", "O", "O", "O", "O", "O", "O", "Pb", "Pb", "Pb", "Pb", "Pb", "O", "O", "O", "O", "O", "Ti", "Ti", "Ti", "Ti", "Ti", "O", "O", "O", "O", "O", "O", "O", "O", "O", "O", "Pb", "Pb", "Pb", "Pb", "Pb", "O", "O", "O", "O", "O", "Ti", "Ti", "Ti", "Ti", "Ti", "O", "O", "O", "O", "O", "O", "O", "O", "O", "O", "Pb", "Pb", "Pb", "Pb", "Pb", "O", "O", "O", "O", "O", "Al", "Al", "Al", "Al", "Al", "Al", "Al", "Ni", "Ni", "Ni", "Ni", "Ni", "Ni", "Ni", "Al", "Al", "Al", "Al", "Al", "Al", "Al", "Ni", "Ni", "Ni", "Ni", "Ni", "Ni", "Ni", "Al", "Al", "Al", "Al", "Al", "Al", "Al", "Ni", "Ni", "Ni", "Ni", "Ni", "Ni", "Ni", "Al", "Al", "Al", "Al", "Al", "Al", "Al", "Ni", "Ni", "Ni", "Ni", "Ni", "Ni", "Ni"], "positions_angstrom": [[-5.812, -2.273, 5.698], [-5.812, 1.942, 5.698], [-1.937, -2.273, 5.698], [-5.812, -6.488, 5.698], [-9.686, -2.273, 5.698], [-5.812, -0.522, 5.649], [-9.686, -4.737, 5.649], [-1.938, -0.522, 5.649], [-5.812, -4.737, 5.649], [-9.686, -0.522, 5.649], [-7.749, -2.593, 5.5], [-7.749, 1.622, 5.5], [-3.875, -2.593, 5.5], [-3.875, 1.622, 5.5], [-3.875, -6.808, 5.5], [-7.749, -4.272, 7.38], [-7.749, -0.057, 7.38], [-3.874, -4.272, 7.38], [-3.874, -0.057, 7.38], [-7.749, 4.158, 7.38], [-5.812, -2.581, 7.504], [-5.812, 1.634, 7.504], [-1.938, -2.581, 7.504], [-5.812, -6.796, 7.504], [-9.686, -2.581, 7.504], [-5.812, -2.249, 9.474], [-5.812, 1.966, 9.474], [-1.937, -2.249, 9.474], [-5.812, -6.464, 9.474], [-9.686, -2.249, 9.474], [-5.812, -0.485, 9.474], [-9.686, -4.7, 9.474], [-1.937, -0.485, 9.474], [-5.812, -4.7, 9.474], [-9.686, -0.485, 9.474], [-7.749, -2.609, 9.474], [-7.749, 1.606, 9.474], [-3.874, -2.609, 9.474], [-3.874, 1.606, 9.474], [-3.874, -6.824, 9.474], [-7.746, -4.216, 11.332], [-7.754, 0.014, 11.353], [-3.85, -4.205, 11.365], [-3.85, 0.043, 11.394], [-3.912, -8.404, 11.362], [-5.884, -2.578, 11.449], [-5.793, 1.649, 11.428], [-1.933, -2.664, 11.363], [-5.851, -6.832, 11.37], [-9.612, -2.612, 11.421], [-5.775, -2.319, 13.377], [-5.794, 1.983, 13.365], [-1.952, -2.214, 13.335], [-5.779, -6.462, 13.386], [-9.715, -2.285, 13.373], [-5.857, -0.554, 13.491], [-9.685, -4.67, 13.458], [-1.927, -0.442, 13.236], [-5.878, -4.657, 13.387], [-9.63, -0.521, 13.302], [-7.767, -2.619, 13.591], [-7.713, 1.597, 13.317], [-3.894, -2.581, 13.293], [-3.909, 1.631, 13.395], [-3.861, -6.779, 13.225], [-7.645, -4.267, 15.193], [-7.778, 0.001, 15.082], [-3.696, -4.237, 15.275], [-3.77, 0.09, 15.345], [-3.894, -8.536, 15.238], [-5.708, -2.832, 15.537], [-5.887, 1.596, 15.407], [-1.911, -2.6, 15.128], [-5.743, -6.898, 15.166], [-9.986, -2.459, 15.432], [-17.558, -2.533, 17.25], [-14.814, -5.698, 18.036], [-12.078, -8.646, 18.067], [-17.166, -7.235, 17.381], [-14.063, -10.574, 17.237], [-19.265, -9.268, 18.076], [-12.657, -3.766, 18.07], [-10.176, -4.457, 18.097], [-15.176, -3.253, 18.078], [-12.283, -6.209, 18.059], [-17.312, -4.91, 18.121], [-14.624, -8.159, 18.02], [-19.538, -6.852, 18.112], [-16.733, -9.743, 18.051], [-11.257, -5.335, 20.026], [-16.215, -4.129, 20.049], [-13.463, -7.151, 19.988], [-18.432, -5.923, 20.012], [-15.671, -8.951, 20.011], [-20.66, -7.747, 20.018], [-14.001, -2.305, 20.005], [-16.53, -1.739, 20.037], [-13.744, -4.733, 20.06], [-18.702, -3.507, 20.04], [-15.977, -6.561, 20.013], [-13.199, -9.564, 20.041], [-18.14, -8.318, 20.025], [-15.369, -11.338, 20.036], [-17.61, -2.626, 22.034], [-14.843, -5.636, 22.034], [-12.075, -8.647, 22.034], [-17.057, -7.443, 22.034], [-14.289, -10.453, 22.034], [-19.271, -9.249, 22.034], [-12.629, -3.83, 22.034], [-10.138, -4.432, 22.034], [-15.12, -3.228, 22.034], [-12.352, -6.238, 22.034], [-17.334, -5.034, 22.034], [-14.566, -8.045, 22.034], [-19.547, -6.84, 22.034], [-16.78, -9.851, 22.034], [-11.245, -5.335, 24.055], [-16.227, -4.131, 24.055], [-13.459, -7.142, 24.055], [-18.44, -5.937, 24.055], [-15.673, -8.948, 24.055], [-20.654, -7.744, 24.055], [-14.013, -2.324, 24.055], [-16.503, -1.722, 24.055], [-13.736, -4.733, 24.055], [-18.717, -3.529, 24.055], [-15.95, -6.539, 24.055], [-13.182, -9.55, 24.055], [-18.164, -8.346, 24.055], [-15.396, -11.356, 24.055]]}, "structure_relaxed_by_DFT": {"cell_angstrom": [[-7.749, 4.215, 0.0], [-3.874, -8.43, 0.0], [0.0, 0.0, 29.555]], "elements": ["Ti", "Ti", "Ti", "Ti", "Ti", "O", "O", "O", "O", "O", "O", "O", "O", "O", "O", "Pb", "Pb", "Pb", "Pb", "Pb", "O", "O", "O", "O", "O", "Ti", "Ti", "Ti", "Ti", "Ti", "O", "O", "O", "O", "O", "O", "O", "O", "O", "O", "Pb", "Pb", "Pb", "Pb", "Pb", "O", "O", "O", "O", "O", "Ti", "Ti", "Ti", "Ti", "Ti", "O", "O", "O", "O", "O", "O", "O", "O", "O", "O", "Pb", "Pb", "Pb", "Pb", "Pb", "O", "O", "O", "O", "O", "Al", "Al", "Al", "Al", "Al", "Al", "Al", "Ni", "Ni", "Ni", "Ni", "Ni", "Ni", "Ni", "Al", "Al", "Al", "Al", "Al", "Al", "Al", "Ni", "Ni", "Ni", "Ni", "Ni", "Ni", "Ni", "Al", "Al", "Al", "Al", "Al", "Al", "Al", "Ni", "Ni", "Ni", "Ni", "Ni", "Ni", "Ni", "Al", "Al", "Al", "Al", "Al", "Al", "Al", "Ni", "Ni", "Ni", "Ni", "Ni", "Ni", "Ni"], "positions_angstrom": [[-5.812, -2.273, 5.698], [-5.812, 1.942, 5.698], [-1.937, -2.273, 5.698], [-5.812, -6.488, 5.698], [-9.686, -2.273, 5.698], [-5.812, -0.522, 5.649], [-9.686, -4.737, 5.649], [-1.938, -0.522, 5.649], [-5.812, -4.737, 5.649], [-9.686, -0.522, 5.649], [-7.749, -2.593, 5.5], [-7.749, 1.622, 5.5], [-3.875, -2.593, 5.5], [-3.875, 1.622, 5.5], [-3.875, -6.808, 5.5], [-7.749, -4.272, 7.38], [-7.749, -0.057, 7.38], [-3.874, -4.272, 7.38], [-3.874, -0.057, 7.38], [-7.749, 4.158, 7.38], [-5.812, -2.581, 7.504], [-5.812, 1.634, 7.504], [-1.938, -2.581, 7.504], [-5.812, -6.796, 7.504], [-9.686, -2.581, 7.504], [-5.812, -2.249, 9.474], [-5.812, 1.966, 9.474], [-1.937, -2.249, 9.474], [-5.812, -6.464, 9.474], [-9.686, -2.249, 9.474], [-5.812, -0.485, 9.474], [-9.686, -4.7, 9.474], [-1.937, -0.485, 9.474], [-5.812, -4.7, 9.474], [-9.686, -0.485, 9.474], [-7.749, -2.609, 9.474], [-7.749, 1.606, 9.474], [-3.874, -2.609, 9.474], [-3.874, 1.606, 9.474], [-3.874, -6.824, 9.474], [-7.735, -4.218, 11.337], [-7.751, 0.004, 11.347], [-3.86, -4.21, 11.368], [-3.857, 0.03, 11.385], [-3.9, -8.42, 11.349], [-5.889, -2.577, 11.434], [-5.796, 1.642, 11.418], [-1.928, -2.655, 11.35], [-5.851, -6.822, 11.357], [-9.613, -2.609, 11.409], [-5.776, -2.312, 13.375], [-5.801, 1.975, 13.354], [-1.954, -2.209, 13.31], [-5.778, -6.476, 13.353], [-9.713, -2.28, 13.357], [-5.858, -0.541, 13.467], [-9.681, -4.675, 13.428], [-1.925, -0.431, 13.208], [-5.872, -4.663, 13.36], [-9.629, -0.514, 13.271], [-7.769, -2.614, 13.551], [-7.717, 1.612, 13.294], [-3.898, -2.566, 13.25], [-3.91, 1.637, 13.365], [-3.861, -6.783, 13.194], [-7.646, -4.302, 15.131], [-7.798, 0.002, 15.06], [-3.702, -4.254, 15.244], [-3.785, 0.074, 15.3], [-3.91, -8.531, 15.184], [-5.694, -2.823, 15.494], [-5.872, 1.602, 15.405], [-1.933, -2.594, 15.098], [-5.742, -6.921, 15.135], [-9.995, -2.433, 15.406], [-17.55, -2.528, 17.249], [-14.806, -5.684, 18.011], [-12.072, -8.625, 18.036], [-17.181, -7.203, 17.336], [-14.03, -10.565, 17.218], [-19.256, -9.249, 18.04], [-12.643, -3.735, 18.036], [-10.161, -4.436, 18.085], [-15.172, -3.251, 18.068], [-12.265, -6.178, 18.048], [-17.314, -4.898, 18.107], [-14.625, -8.147, 18.007], [-19.523, -6.832, 18.109], [-16.722, -9.713, 18.032], [-11.25, -5.3, 19.999], [-16.208, -4.115, 20.016], [-13.454, -7.135, 19.945], [-18.43, -5.892, 19.985], [-15.665, -8.925, 19.983], [-20.645, -7.735, 19.986], [-13.995, -2.28, 19.961], [-16.529, -1.725, 20.003], [-13.737, -4.709, 20.019], [-18.687, -3.47, 19.999], [-15.976, -6.544, 19.979], [-13.205, -9.553, 20.003], [-18.121, -8.288, 19.989], [-15.352, -11.306, 19.994], [-17.601, -2.604, 21.988], [-14.834, -5.614, 21.988], [-12.066, -8.625, 21.988], [-17.048, -7.421, 21.988], [-14.28, -10.431, 21.988], [-19.262, -9.227, 21.988], [-12.62, -3.808, 21.988], [-10.129, -4.41, 21.988], [-15.11, -3.206, 21.988], [-12.343, -6.216, 21.988], [-17.324, -5.012, 21.988], [-14.557, -8.023, 21.988], [-19.538, -6.819, 21.988], [-16.771, -9.829, 21.988], [-11.236, -5.313, 24.008], [-16.217, -4.109, 24.008], [-13.45, -7.12, 24.008], [-18.431, -5.915, 24.008], [-15.664, -8.926, 24.008], [-20.645, -7.722, 24.008], [-14.004, -2.302, 24.008], [-16.494, -1.7, 24.008], [-13.727, -4.711, 24.008], [-18.708, -3.507, 24.008], [-15.941, -6.518, 24.008], [-13.173, -9.528, 24.008], [-18.155, -8.324, 24.008], [-15.387, -11.335, 24.008]]}, "notes_on_the_results": {"warnings": ["The ceramic's top, from which the height is taken, is at its highest O, and 0.27 Å above the bare face's. Of the atoms in its outer 1 Å, 3 of 5 O have risen by 0.18 to 0.28 Å, 1 of 5 Pb has risen by 0.10 Å, 1 of 5 O has sunk by 0.12 Å and 1 of 5 Pb has sunk by 0.14 Å. The rest have kept their heights within 0.1 Å.", "By PET-MAD's energies of known phases, these two would react, by 0.31 eV an atom. This is their contact before any new phase has grown."]}, "run_times": ["search of a film's placings with PET-MAD (131 atoms): 173 s on 16 vCPUs (AMD EPYC).", "r²SCAN+rVV10 relaxation of a slab, 5 runs (56 to 131 atoms): 42 to 629 s each on 16 vCPUs (AMD EPYC, Intel Xeon).", "r²SCAN+rVV10 levels of a slab (131 atoms): 75 s on 16 vCPUs (AMD EPYC)."]}